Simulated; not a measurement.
{"formula": "BaGaH4I", "space_group": "C2/m", "property": "effective masses", "method": {"name": "r²SCAN without spin–orbit coupling or phonons, as the bare bands' conductivity masses, averaged over each edge's carriers at 300 K", "program": "The DFT code and BoltzTraP2 26.3.1", "known_error": "In our tests against HSE06 with spin–orbit coupling, r²SCAN's mean masses were 8% off for the electrons of 12 semiconductors and 13% off for the holes of nine, which were mostly too light."}, "notes": ["A carrier's mass is the harmonic mean over directions.", "The distance to the next band is the least at one k-point, among the states within 0.1 eV of the edge.", "Spin–orbit coupling on its heavy atoms can change the masses markedly.", "Coordinates of k are in the reciprocal axes of the conventional cell.", "The remaining notes are on the crystal's structure and ground state.", "The gap in r²SCAN is typically 20 to 30% too narrow, by our tests."], "structure": {"cell": {"a": 12.929, "b": 6.524, "c": 6.701, "beta": 91.72}, "sites": [["Ba", "4i", 0.2299, 0, 0.2298], ["Ga", "4i", 0.0871, 0, 0.7714], ["H", "4i", 0.0322, 0, 0.1962], ["H", "4i", 0.1147, 0, 0.5457], ["H", "8j", 0.1403, 0.1914, 0.8866], ["I", "4i", 0.3714, 0, 0.6931]], "relaxed_in": "r²SCAN", "starting_structure": "a calculated one from the Alexandria database"}, "values": {"electron_mass_mₑ": 0.66, "electron_masses_by_direction_mₑ": {"along b": 0.47, "at 6° from the normal to the ab plane": 0.5, "at 6° from a": 2.7}, "electron_density_of_states_mass_mₑ": 0.81, "effective_density_of_conduction_states_at_300_K_per_cm3": 1.8e+19, "conduction_bottom_at": "Γ", "distance_to_the_next_conduction_band_eV": 0.94, "hole_mass_mₑ": 2.8, "hole_masses_by_direction_mₑ": {"at 6° from [10−1]": 1.4, "along b": 5.0, "at 29° from [101]": 5.3}, "hole_density_of_states_mass_mₑ": 4.4, "effective_density_of_valence_states_at_300_K_per_cm3": 2.3e+20, "valence_top_at": "zone-boundary point k = (0, 0, 0.5)", "distance_to_the_next_valence_band_eV": 0.21}, "ground_state": {"method": "r²SCAN", "program": "dft", "energy_above_hull_meV_per_atom": 30, "magnetic_order": "none"}, "run_times": {"this_property": ["r²SCAN single point with band energies, 5 runs (14 atoms, 36 k-points): from 4 s (bands at 58 k-points) to 16 s (bands at 320 k-points) on 16 vCPUs, summing to 50 s.", "r²SCAN single point with band energies (14 atoms, 36 k-points, bands at 25 k-points): 20 s on 4 vCPUs (Intel Xeon).", "BoltzTraP2, band interpolation and Boltzmann transport (14 atoms, 4 bands, 600 irreducible k-points): 19 s on 4 vCPUs (AMD EPYC).", "Together these used 16 vCPU-minutes."]}}